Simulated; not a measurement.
{"formula": "Ca6RuO8", "space_group": "Fm-3m", "property": "surface energy and band edges", "of": {"face": "(3 1 1)", "terminations": ["O, with 3 Ca at 0.46 Å beneath it as cut", "O, with 2 O at 0.09 Å beneath it as cut"]}, "method": {"name": "r²SCAN on a slab", "program": "dft"}, "notes": ["Those differ slightly, which adds to the error of any difference between the runs, and can by itself fail a check.", "The cut breaks 20.4 Ca–O (2.35 to 2.39 Å) and 1.4 Ru–O (2.09 Å) bonds per nm², for the two new faces together.", "The slab's two sides differ, so its energy and stress are their means, and any pair of numbers is in the order of the terminations.", "The slab is bare and stoichiometric. A learned potential (PET-OMat) chose its cut.", "The remaining notes are on the crystal's structure and ground state.", "r²SCAN can choose the wrong magnetic order, or give one to a crystal that really has none."], "caution": "Some of these results are doubtful; see the notes after them.", "structure": {"cell": {"a": 9.431}, "sites": [["Ca", "24d", 0, 0.25, 0.25], ["Ru", "4a", 0, 0, 0], ["O", "8c", 0.25, 0.25, 0.25], ["O", "24e", 0.2183, 0, 0]], "relaxed_in": "r²SCAN", "starting_structure": "a calculated one, made by putting other elements into a structure from the Materials Project or the Crystallography Open Database and relaxing it with the learned potential PET-OMat", "slab": {"atoms": 180, "thickness_A": 17.1, "surface_cell": {"a": 11.52, "b": 13.32, "gamma": 106.4}}}, "values": {"mean_surface_energy_J_per_m2": null, "ionisation_energy_eV": null, "electron_affinity_eV": null}, "ground_state": {"method": "r²SCAN", "program": "dft", "energy_above_hull_meV_per_atom": 10, "magnetic_order": "antiferromagnetic"}, "notes_on_the_results": {"notes": ["As cut, the slab has an electric field inside, from a polar cut or from charge that passes between its sides, and it wasn't relaxed. Another termination of this face needn't have one. Such a field tilts a slab's levels, and makes its energy depend on its thickness. So its figures are unreliable, and none is given as a value.", "The remaining notes are on the crystal's structure and ground state.", "In its magnetic order, a distortion strains the crystal by up to 0.5% and shifts atoms by up to 0.05 Å, which is averaged out in the structure that is given.", "Without a U, the gap in r²SCAN of a compound with moments on an open d shell can be several times too narrow.", "The ground state leaves out spin–orbit coupling, which is strong on Ru, and can change or remove the moments, and with them the order and any gap."], "on_the_method": {"known_error": "None applies, since it gives no value."}}, "run_times": {"this_property": ["The learned potential PET-OMat, first guess at the structure, which DFT may not use (30 atoms): 10 s on 4 vCPUs (AMD EPYC).", "The learned potential PET-OMat, screening and relaxations of candidate slabs, 5 runs: from 10 s (at most 96 atoms) to 3.0 min (at most 96 atoms, 5 faces) on 16 vCPUs, summing to 8.3 min.", "r²SCAN single point, 5 runs (spin-polarised, cell with vacuum): from 2.1 min (60 atoms, 9 k-points) to 39 min (90 atoms, 81 k-points) on 16 vCPUs (AMD EPYC), summing to 84 min.", "r²SCAN single point, 11 runs (spin-polarised): from 14 s (30 atoms, 100 k-points) to 11 min (150 atoms, 9 k-points, cell with vacuum) on 16 vCPUs (AMD EPYC), summing to 36 min.", "r²SCAN single point, 7 runs (spin-polarised, cell with vacuum): from 7.1 min (120 atoms, 25 k-points) to 75 min (180 atoms, 25 k-points) on 32 vCPUs, summing to 3.0 h.", "r²SCAN relaxation in a fixed cell, 3 runs (spin-polarised, cell with vacuum): from 19 min (60 atoms, 16 k-points, 6 steps) to 51 min (90 atoms, 36 k-points, 4 steps) on 16 vCPUs (AMD EPYC), summing to 95 min.", "r²SCAN relaxation in a fixed cell (180 atoms, 12 k-points, spin-polarised, cell with vacuum, 8 steps): 8.3 h on 32 vCPUs (AMD EPYC).", "HSE06 single point with band energies (30 atoms, 3×3×3 k-mesh, bands at 3 k-points, spin-polarised): 69 s on 16 vCPUs (AMD EPYC).", "r²SCAN single point with band energies (30 atoms, 3×3×3 k-mesh, bands at 1 k-point, spin-polarised): 21 s on 4 vCPUs (AMD EPYC).", "r²SCAN single point with band energies (180 atoms, 25 k-points, bands at 14 k-points, spin-polarised, cell with vacuum): 99 min on 32 vCPUs (Intel Xeon).", "r²SCAN single point with band energies, 2 runs (spin-polarised): 12 s (30 atoms, 75 k-points, bands at 1 k-point) and 13 min (150 atoms, 9 k-points, bands at 10 k-points, cell with vacuum) on 16 vCPUs (AMD EPYC).", "HSE06 single point (60 atoms, 9 k-points, spin-polarised, cell with vacuum): 5.1 h on 16 vCPUs (AMD EPYC).", "r²SCAN relaxation in a fixed cell, 3 runs (spin-polarised, cell with vacuum): from 4.2 min (120 atoms, 4 k-points, 7 steps) to 11 min (150 atoms, 9 k-points, 6 steps) on 16 vCPUs (AMD EPYC), summing to 21 min.", "r²SCAN relaxation in a fixed cell (120 atoms, 12 k-points, spin-polarised, cell with vacuum, 6 steps): 11 min on 32 vCPUs (AMD EPYC).", "HSE06 single point, out of memory (120 atoms, 4 k-points, spin-polarised, cell with vacuum): 23 s on 16 vCPUs (AMD EPYC).", "HSE06 single point, unfinished (90 atoms, 4 k-points, spin-polarised, cell with vacuum): 6.3 h on 32 vCPUs (AMD EPYC).", "Together these used 769 vCPU-hours.", "These runs were for 4 cuts of its faces together."]}}